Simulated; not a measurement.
{"material": "amorphous Ge₃₅Sb₁₆Se₄₉", "family": "selector and phase-change alloys", "design": {"base": "Se", "second": "Sb", "second_percent": 16, "third": "Ge", "third_percent": 35, "fourth": null, "fourth_percent": 0}, "nominal_atomic_percent": {"Ge": 35.0, "Sb": 16.0, "Se": 49.0}, "method": "One cell of this glass, which learned potentials quenched from the melt and DFT then relaxed. One cell's values scatter about the glass's. The melts were cooled under a load, which was chosen to bring six trial glasses near their measured densities. So fast a quench leaves more disorder than a real glass has, and the composition may really crystallise or unmix. VASP then calculated the cells in r²SCAN+rVV10 at one k-point, without spin. A cell counts as relaxed if no force is over 0.15 eV/Å. A learned potential proposes how the ions follow a strain or a field, and directions in which it slides are pinned. That can leave one cell's modulus a fifth too high. The moduli are Voigt's averages, an upper bound. Neighbours are counted within 0.4 Å of the sum of their covalent radii but not across four-membered rings, and their means are over the atoms. The mean bond length averages each kind of bond's median. The formation energy is from the elements' crystals and molecules, whose runs had their own cutoff and k-meshes, with no correction. The electrons' responses are plain r²SCAN's. The spectrum is of independent electrons on a finer mesh, with the empty bands raised by HSE06's shift. Tauc's line is fitted where α is 100,000 to 400,000 per cm. The index is at 1550 nm, from that spectrum alone. The index leaves out the defects' absorption, below the Tauc gap or under 0.25 eV in r²SCAN. A nearly gapless cell's index can be a fifth from the others'.", "check_against_measurements": {"summary": "Against measurements on chalcogenide films and glasses, this method's mean error, and its root-mean-square error in a change, were: density 3% low and 4% (32 cases, and 1 with no value); Young's modulus 14% low and 20% (32 cases); index 7% high and 11% (18 cases); dielectric constant κ 4% high and 24% (8 cases, and 2 with no value); Tauc gap 22% low and 29% (27 cases). Over amorphous materials of all sorts, they were 1% high and 2% for 50 bond lengths, and 1% high and 13% for 53 coordination numbers. Between like materials the Tauc gap did no better than predicting no change. There were too few cases to judge dielectric constant κ. No formation energy or thermal conductivity was compared.", "properties": {"density": {"bar": "met", "least_change_taken_as_resolved": "10%"}, "Young's modulus": {"bar": "missed, with an error in a change of 20%, against a bar of 13% and 44% for predicting no change", "least_change_taken_as_resolved": "22%"}, "refractive index": {"bar": "missed, with an error in a change of 11%, against a bar of 3.5% and 22% for predicting no change", "least_change_taken_as_resolved": "13%"}, "mean bond length": {"bar": "missed, with an error in a change of 2.7% among films, against a bar of 2% and 22% for predicting no change", "least_change_taken_as_resolved": "4%"}, "mean coordination number": {"bar": "missed, with an error in a change of 13% (15% among films), against a bar of 10% and 69% for predicting no change", "least_change_taken_as_resolved": "17%"}}, "failed": {"Tauc gap, between like materials": "an error in a change of 29%, against a bar of 9% and 24% for predicting no change"}}, "atoms_in_the_cell": {"Ge": 35, "Sb": 16, "Se": 49}, "density_g_per_cm3": 5.011, "youngs_modulus_gpa": 27.253, "mean_coordination": 2.94, "mean_bond_length_angstrom": 2.549, "formation_energy_ev_per_atom": -0.116, "bulk_modulus_gpa": 23.086, "shear_modulus_gpa": 10.456, "failures": [], "structure_from_the_learned_potential": {"cubic_cell_side_angstrom": 14.059, "positions_angstrom": {"Ge": [[3.232, 12.622, 0.235], [10.685, 1.306, 12.951], [10.798, 10.592, 6.663], [5.903, 5.058, 6.22], [13.97, 0.1, 13.753], [5.123, 6.945, 1.189], [7.131, 14.001, 11.807], [3.298, 1.469, 5.355], [3.995, 6.564, 9.327], [11.242, 8.943, 0.855], [3.354, 8.938, 1.203], [8.551, 12.133, 4.788], [4.467, 8.341, 10.935], [2.447, 6.665, 4.651], [0.842, 2.092, 8.029], [8.268, 8.218, 8.46], [10.577, 4.222, 11.92], [8.262, 2.026, 9.456], [10.778, 0.503, 6.267], [0.785, 6.936, 10.539], [11.576, 6.394, 12.459], [10.91, 11.745, 12.318], [0.889, 4.382, 10.131], [1.561, 12.77, 10.86], [10.682, 4.115, 6.498], [11.938, 4.305, 1.242], [4.151, 0.091, 8.708], [5.511, 5.1, 2.926], [8.937, 11.593, 8.366], [1.44, 10.302, 2.494], [9.296, 5.551, 8.196], [11.722, 10.49, 4.277], [3.384, 5.296, 12.694], [11.919, 7.334, 6.865], [7.791, 10.396, 11.555]], "Sb": [[0.248, 12.61, 5.818], [12.827, 5.36, 5.281], [6.877, 8.766, 3.979], [1.917, 7.757, 8.235], [1.908, 3.541, 2.084], [9.594, 3.333, 0.204], [3.414, 10.128, 9.257], [5.085, 1.852, 0.134], [2.398, 7.778, 12.591], [10.996, 6.039, 3.089], [13.757, 8.777, 4.158], [12.454, 8.171, 10.718], [9.602, 3.363, 4.206], [4.364, 11.129, 5.512], [11.084, 0.953, 3.612], [7.309, 1.712, 4.832]], "Se": [[6.438, 12.093, 10.539], [0.694, 1.113, 5.489], [7.185, 8.179, 1.494], [10.076, 10.196, 2.532], [12.912, 9.436, 7.449], [9.442, 0.224, 11.135], [9.879, 7.259, 13.905], [3.651, 0.379, 1.766], [1.528, 10.425, 11.036], [6.457, 3.037, 2.128], [12.068, 12.862, 7.381], [6.289, 11.537, 3.72], [8.382, 14.011, 6.628], [12.919, 12.464, 3.582], [0.816, 4.618, 7.677], [11.537, 13.544, 0.228], [5.648, 5.435, 13.393], [1.875, 6.129, 2.289], [13.492, 13.511, 11.413], [4.745, 10.783, 0.364], [6.168, 1.842, 10.85], [2.538, 12.044, 3.85], [8.776, 11.104, 13.55], [4.202, 8.509, 3.908], [3.549, 4.41, 10.399], [2.177, 3.385, 13.537], [3.377, 2.315, 7.741], [13.339, 5.401, 13.67], [11.412, 2.212, 7.766], [8.768, 13.912, 3.024], [0.993, 11.805, 0.443], [3.951, 4.563, 4.803], [12.188, 2.481, 11.493], [6.862, 13.947, 0.067], [7.298, 5.852, 4.425], [13.481, 2.737, 2.233], [5.695, 6.923, 7.623], [4.794, 13.634, 6.283], [9.693, 9.901, 10.127], [6.846, 3.174, 7.214], [3.322, 13.76, 12.161], [8.716, 4.331, 10.378], [12.981, 7.647, 1.945], [7.102, 10.226, 7.466], [11.659, 6.169, 8.976], [9.707, 8.058, 6.228], [1.858, 13.148, 8.557], [12.534, 10.015, 13.275], [6.717, 8.275, 11.746]]}}, "structure_relaxed_by_dft": {"cubic_cell_side_angstrom": 14.045, "positions_angstrom": {"Ge": [[3.248, 12.732, 14.006], [10.685, 1.315, 12.619], [10.869, 10.74, 6.539], [5.358, 4.887, 6.449], [0.104, 0.642, 13.358], [5.178, 7.057, 1.269], [7.259, 13.997, 11.537], [3.324, 1.725, 5.778], [4.088, 6.399, 9.703], [11.317, 8.917, 0.829], [3.255, 8.992, 1.277], [8.544, 12.204, 4.555], [4.541, 8.26, 11.238], [2.197, 7.086, 5.005], [0.584, 1.571, 8.146], [8.336, 8.297, 8.37], [10.422, 4.3, 11.781], [8.135, 2.159, 9.108], [10.809, 0.547, 5.998], [0.798, 6.721, 10.892], [11.603, 6.335, 12.51], [11.246, 11.792, 12.055], [0.9, 4.079, 10.842], [1.715, 12.774, 10.643], [10.517, 4.097, 6.428], [11.8, 4.123, 1.305], [4.33, 13.828, 8.507], [5.162, 4.973, 2.707], [8.792, 11.638, 8.167], [1.043, 10.442, 2.392], [9.189, 5.652, 8.09], [11.731, 10.559, 4.155], [3.516, 5.26, 13.03], [11.86, 7.355, 6.866], [7.998, 10.404, 11.398]], "Sb": [[0.444, 12.639, 5.546], [12.713, 5.324, 5.289], [6.852, 8.605, 4.245], [1.959, 7.47, 8.57], [2.754, 3.901, 3.106], [9.499, 3.206, 0.014], [3.426, 9.865, 9.406], [5.191, 1.858, 13.993], [2.427, 7.68, 12.844], [10.902, 5.978, 3.087], [13.718, 8.764, 4.237], [12.601, 8.239, 10.948], [9.459, 3.363, 4.081], [4.254, 11.083, 5.499], [11.034, 1.074, 3.267], [7.127, 1.649, 4.443]], "Se": [[6.573, 12.017, 10.351], [0.817, 1.167, 5.353], [7.267, 8.117, 1.748], [10.125, 10.282, 2.386], [12.91, 9.463, 7.377], [9.553, 0.202, 10.788], [9.882, 7.277, 13.884], [3.944, 0.287, 1.616], [1.566, 10.457, 11.156], [6.525, 3.12, 1.888], [12.158, 12.915, 7.116], [6.255, 11.293, 3.783], [8.374, 14.041, 6.373], [13.05, 12.456, 3.309], [0.291, 4.049, 8.489], [11.793, 13.644, 13.888], [5.828, 5.677, 13.377], [1.774, 6.238, 2.697], [13.877, 0.056, 10.861], [4.537, 10.728, 0.048], [6.145, 1.763, 10.55], [2.569, 11.975, 3.666], [9.132, 11.213, 13.289], [4.213, 8.524, 4.166], [3.601, 4.248, 10.803], [2.611, 3.503, 0.323], [3.138, 2.004, 8.276], [13.285, 5.181, 13.771], [11.29, 2.176, 7.64], [8.364, 13.915, 2.786], [0.93, 12.431, 0.144], [3.004, 4.818, 5.942], [12.067, 2.663, 11.17], [7.117, 13.996, 13.855], [6.651, 5.588, 4.546], [13.195, 2.623, 2.509], [5.882, 6.489, 8.122], [4.824, 13.701, 5.98], [9.815, 9.902, 9.853], [6.488, 2.91, 7.064], [3.57, 13.799, 11.852], [8.552, 4.454, 10.267], [12.954, 7.594, 2.004], [6.979, 10.166, 7.371], [11.487, 6.284, 8.977], [9.7, 8.115, 6.139], [2.075, 12.623, 8.288], [12.767, 9.947, 13.281], [6.878, 8.352, 11.909]]}}, "run_times": ["melt and quench on a learned NEP in LAMMPS, and an anneal on PET-MAD-S 1.6, 6 runs (100 atoms): 1,960 to 2,029 s each on 4 vCPUs (AMD EPYC).", "r²SCAN+rVV10 relaxation in VASP, 6 runs (100 atoms): 425 to 1,549 s each on 16 vCPUs (AMD EPYC, Intel Xeon).", "r²SCAN response to a field in VASP, 4 runs (100 atoms): 2,397 to 3,799 s each on 16 vCPUs (AMD EPYC).", "r²SCAN+rVV10 force constants in VASP, 4 runs (100 atoms): 530 to 875 s each on 16 vCPUs (AMD EPYC).", "r²SCAN+rVV10 elastic constants in VASP, 6 runs (100 atoms): 882 to 1,385 s each on 16 vCPUs (AMD EPYC, Intel Xeon).", "HSE06 levels in VASP, 4 runs (100 atoms): 187 to 268 s each on 16 vCPUs (AMD EPYC).", "r²SCAN optical spectrum in VASP, 4 runs (100 atoms): 380 to 722 s each on 16 vCPUs (AMD EPYC)."]}